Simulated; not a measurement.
{"formula": "SrNi(SO4)2", "space_group": "R-3", "property": "dielectric response", "method": {"name": "r²SCAN+U (U = 2.4 eV on Ni) finite displacements for the vibrations and the Born charges, by forces and Berry phases, and HSE06 perturbation theory for the electronic permittivity, at 0 K, in its magnetic order", "program": "dft", "known_error": "In our tests of this method on magnetic insulators in which HSE06 gave a value, most of them with a U, the electronic permittivity was typically 5% from the measured one (12 crystals, whose mean errors reached 10%), and the static one typically 7% (15, many measured at room temperature, whose mean errors reached 21%)."}, "notes": ["Perturbation theory here doesn't take r²SCAN with spin, so the electronic permittivity is HSE06's, on the same structure.", "The indices and the reflectance, at normal incidence, hold well below the gap and above the vibrations, and the polarisability is by Clausius and Mossotti's relation. A single permittivity is a mean over directions, and the single index and the reflectance follow from the mean electronic permittivity. The principal indices are listed lowest first, and the birefringence is their spread.", "Tensors have x along a and y in the plane of a and b, and a Born tensor is that of the atom at its site's listed position, with a row for each direction of the field. An element's sites are numbered in the structure's order.", "The listed frequencies are harmonic, at Γ and transverse, with each degenerate set given once. Stability away from Γ wasn't calculated.", "The remaining notes are on the crystal's structure and ground state.", "In our tests on oxides of divalent Mn or Ni, the gap in r²SCAN with a U was mostly too narrow, by up to 1.8 eV.", "r²SCAN+U can choose the wrong magnetic order, or give one to a crystal that really has none."], "caution": "The crystal's structure or ground state is in some doubt; see the notes after the results.", "values": {"static_permittivity": 8.04, "electronic_permittivity": 2.82, "ionic_permittivity": 5.22, "refractive_index": 1.68, "principal_refractive_indices": [1.664, 1.687, 1.687], "birefringence": 0.023, "reflectance_below_the_gap": 0.064, "electronic_polarisability_Å3_per_formula_unit": 12.6, "static_permittivity_tensor": [[8.17, 0, 0], [0, 8.17, 0], [0, 0, 7.77]], "electronic_permittivity_tensor": [[2.85, 0, 0], [0, 2.85, 0], [0, 0, 2.77]], "born_charges_e": [{"site": "Sr", "mean": 2.58, "tensor": [[2.64, 0.06, 0], [-0.06, 2.64, 0], [0, 0, 2.45]]}, {"site": "Ni", "mean": 2.37, "tensor": [[2.38, -0.3, 0], [0.3, 2.38, 0], [0, 0, 2.35]]}, {"site": "S", "mean": 3.66, "tensor": [[3.75, 0.34, 0], [-0.34, 3.75, 0], [0, 0, 3.49]]}, {"site": "O1", "mean": -1.54, "tensor": [[-1.24, -0.05, 0], [0.05, -1.24, 0], [0, 0, -2.14]]}, {"site": "O2", "mean": -1.53, "tensor": [[-1.22, 0.33, -0.01], [0.45, -2.12, 0.54], [-0.03, 0.53, -1.25]]}], "infrared_active_frequencies_cm-1": [103, 119, 138, 215, 243, 321, 454, 589, 635, 994, 1087, 1104], "permittivity_that_each_adds": [1.33, 1.14, 0.68, 0.16, 1.03, 0.12, 0.01, 0.08, 0.14, 0.0, 0.16, 0.36], "other_optical_frequencies_cm-1": [152, 209, 219, 309, 474, 602, 635, 998, 1106, 1170], "highest_polar_longitudinal_frequency_cm-1": 1211}, "structure": {"cell": {"a": 4.764, "c": 21.249}, "sites": [["Sr", "3a", 0, 0, 0], ["Ni", "3b", 0, 0, 0.5], ["S", "6c", 0, 0, 0.2459], ["O", "6c", 0, 0, 0.3158], ["O", "18f", 0.0083, 0.3002, 0.225]], "relaxed_in": "r²SCAN+U (U = 2.4 eV on Ni)", "starting_structure": "a calculated one from the Alexandria database"}, "ground_state": {"method": "r²SCAN+U", "program": "dft", "energy_above_hull_meV_per_atom": 23, "magnetic_order": "ferromagnetic", "kind_of_order_is_decided_in_this_method": false}, "notes_on_the_results": {"notes": ["Of the 5.22 that the ions add to the mean permittivity, 1.33 comes from the vibration at 103 cm⁻¹ (kinetic energy 62% Sr, 22% O and 13% Ni), 1.14 from that at 119 cm⁻¹ (72% Sr and 18% O) and 1.03 from that at 243 cm⁻¹ (66% Ni and 27% O). The polar vibrations' mean frequency, weighted by what each adds and taken over inverse squares, is 140 cm⁻¹.", "The lowest optical vibration's kinetic energy is 62% Sr, 22% O and 13% Ni, and the highest one's 55% O and 45% S.", "The structure's symmetry forbids piezoelectricity.", "For comparison, the crystal was relaxed again and calculated wholly in PBEsol, with a U of 6.2 eV on Ni. Its volume there is 0.5% smaller. Its gap on the k-mesh is then 4.15 eV. That gives a mean electronic permittivity of 3.09 and a static one of 9.17, with the lowest vibration at 96 cm⁻¹. That relaxation, and any run in PBEsol with phonons or Berry phases, count in this record's times, but not in its values.", "The remaining notes are on the crystal's structure and ground state.", "The magnetic order is undecided, since the lowest states are too close to rank with confidence."]}, "run_times": {"this_property": ["r²SCAN+U finite-difference Γ-point phonons with their ground state (12 atoms, 81 k-points, spin-polarised): 2.3 min on 16 vCPUs (Intel Xeon).", "r²SCAN+U single point with Berry-phase polarisation (12 atoms, 5×5×5 k-mesh, spin-polarised): 19 s on 4 vCPUs (Intel Xeon).", "r²SCAN+U single point with Berry-phase polarisation, 12 runs (12 atoms, 5×5×5 k-mesh, spin-polarised): 10 to 21 s each on 16 vCPUs (Intel Xeon), summing to 2.9 min.", "HSE06 single point (12 atoms, 25 k-points, spin-polarised): 8 s on 16 vCPUs (AMD EPYC).", "HSE06 DFPT permittivity and Born charges with their ground state (12 atoms, 25 k-points, further k-points of its own for the field's response, spin-polarised): 2.0 min on 16 vCPUs (Intel Xeon).", "PBEsol+U single point, 2 runs (12 atoms, spin-polarised): 8 s (81 k-points) and 18 s (320 k-points) on 4 vCPUs (AMD EPYC).", "PBEsol+U relaxation (12 atoms, 81 k-points, spin-polarised, 6 steps): 13 s on 4 vCPUs (AMD EPYC).", "PBEsol+U single point with band energies, 2 runs (12 atoms, 320 k-points, spin-polarised): 11 s (bands at 69 k-points) and 11 s (bands at 61 k-points) on 16 vCPUs (AMD EPYC).", "PBEsol+U DFPT Γ-point phonons, permittivity and Born charges with their ground state (12 atoms, 81 k-points, further k-points of its own for the field's response, spin-polarised): 27 s on 16 vCPUs (Intel Xeon).", "Together these used 2.2 vCPU-hours."]}}